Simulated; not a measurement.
{"formula": "La3In5S12", "space_group": "Ia-3d", "property": "band gap", "method": {"name": "HSE06, without phonons or spin–orbit coupling, but for the values that name the coupling", "program": "dft", "known_error": "In our tests on 150 semiconductors to which it gave 1 to 4 eV, HSE06 missed the measured gap by 0.3 eV on average, and was up to about 1 eV too narrow in ionic ones."}, "caution": "The crystal's structure or ground state is in some doubt; see the notes after the results.", "values": {"band_gap_eV": 2.51, "gap_type": "direct", "valence_top_at": "Γ", "conduction_bottom_at": "Γ", "least_direct_gap_eV": 2.51, "band_gap_with_spin_orbit_eV": 2.5}, "structure": {"cell": {"a": 15.866}, "sites": [["La", "24c", 0.125, 0, 0.25], ["In", "16a", 0, 0, 0], ["In", "24d", 0.375, 0, 0.25], ["S", "96h", 0.0252, 0.0621, 0.6501]], "relaxed_in": "r²SCAN+rVV10", "starting_structure": "a calculated one from the Alexandria database"}, "ground_state": {"method": "r²SCAN+rVV10", "program": "dft", "energy_above_hull_meV_per_atom": 6, "band_gap_eV": 1.99, "magnetic_order": "none"}, "notes_on_the_results": {"notes": ["The gap with spin–orbit coupling is HSE06's, less the 0.01 eV that the coupling takes from the gap in r²SCAN on this structure.", "The remaining notes are on the crystal's structure and ground state.", "Learned potentials relaxed some other structures of this formula and put them higher, and DFT didn't calculate them, so one may still be lower."]}, "run_times": {"this_property": ["HSE06 single point (80 atoms, 2×2×2 k-mesh): 2.2 min on 32 vCPUs (Intel Xeon).", "r²SCAN single point, 2 runs (80 atoms): 8 s (2×2×2 k-mesh) and 11 s (3×3×3 k-mesh) on 16 vCPUs (AMD EPYC).", "r²SCAN single point with band energies, 3 runs (80 atoms, 2×2×2 k-mesh): from 8 s (bands at 2 k-points) to 80 s (bands at 16 k-points) on 16 vCPUs, summing to 2.4 min.", "r²SCAN+SOC single point with band energies (80 atoms, 2×2×2 k-mesh, with a search for the band edges over many further k-points): 3.2 min on 16 vCPUs (Intel Xeon).", "Together these used 2.8 vCPU-hours.", "Of these, the runs added for a study of the band edges with spin–orbit coupling (methods run: r²SCAN, r²SCAN+SOC) used 95 vCPU-minutes.", "A calculation may also rest on runs that weren't added for it."]}}